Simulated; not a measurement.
{"formula": "NaNb13O33", "space_group": "C2/m", "property": "relaxed structure and formation energy", "method": {"name": "r²SCAN", "program": "dft", "known_error": "On oxides and halides in our tests, it missed measured formation enthalpies by 0.07 eV per atom and volumes by 1% on average. Its competing phases and elements may have used any of our builds. Put on one zero, their energies agreed within 0.13 meV per atom in nine of ten, but about one magnetic run in fifty ended in another state."}, "notes": ["A learned potential took the relaxation's first steps, and DFT finished it. No distortion of lower symmetry was looked for, except any that an order of spins or orbitals brings, so the crystal may be unstable against one.", "The hull is built from a list of measured and predicted phases of these elements, in the same method. Most of those were relaxed by a learned potential and then loosely by DFT, which in a few left the potential's cell as it was.", "In our tests the cohesive energies of 22 transition metals missed by 0.4 eV per atom on average, and a compound carries its elements' errors in proportion.", "A label such as Nb1 counts that element's sites, in the structure's order.", "The formation energy is relative to bcc Na, bcc Nb and O₂ molecules.", "The gap in r²SCAN is typically 20 to 30% too narrow, by our tests."], "structure": {"cell": {"a": 22.539, "b": 3.815, "c": 15.443, "beta": 91.57}, "sites": [["Na", "2a", 0, 0, 0], ["Nb", "2d", 0, 0.5, 0.5], ["Nb", "4i", 0.208, 0, 0.1262], ["Nb", "4i", 0.2756, 0, 0.3627], ["Nb", "4i", 0.3445, 0, 0.5948], ["Nb", "4i", 0.3634, 0, 0.0313], ["Nb", "4i", 0.4129, 0, 0.8237], ["Nb", "4i", 0.4299, 0, 0.2711], ["O", "2c", 0, 0, 0.5], ["O", "4i", 0.0706, 0, 0.747], ["O", "4i", 0.1102, 0, 0.1636], ["O", "4i", 0.1527, 0, 0.9971], ["O", "4i", 0.1798, 0, 0.4004], ["O", "4i", 0.233, 0, 0.2359], ["O", "4i", 0.249, 0, 0.6375], ["O", "4i", 0.2775, 0, 0.0691], ["O", "4i", 0.3047, 0, 0.4736], ["O", "4i", 0.3181, 0, 0.8884], ["O", "4i", 0.3469, 0, 0.3053], ["O", "4i", 0.371, 0, 0.7127], ["O", "4i", 0.4009, 0, 0.1331], ["O", "4i", 0.4178, 0, 0.5482], ["O", "4i", 0.4311, 0, 0.9543], ["O", "4i", 0.4653, 0, 0.3799], ["O", "4i", 0.488, 0, 0.7906]], "relaxed_in": "r²SCAN", "before_relaxation": {"source": "a calculated one from the Materials Project", "space_group": "C2/m", "cell": {"a": 22.739, "b": 3.851, "c": 15.577, "beta": 91.56}, "sites": [["Na", "2a", 0, 0, 0], ["Nb", "2d", 0, 0.5, 0.5], ["Nb", "4i", 0.2077, 0, 0.1261], ["Nb", "4i", 0.2754, 0, 0.3628], ["Nb", "4i", 0.3445, 0, 0.5953], ["Nb", "4i", 0.3633, 0, 0.0314], ["Nb", "4i", 0.4131, 0, 0.8244], ["Nb", "4i", 0.4298, 0, 0.271], ["O", "2c", 0, 0, 0.5], ["O", "4i", 0.0706, 0, 0.7472], ["O", "4i", 0.1101, 0, 0.1628], ["O", "4i", 0.1526, 0, 0.9972], ["O", "4i", 0.18, 0, 0.4001], ["O", "4i", 0.2329, 0, 0.2363], ["O", "4i", 0.2493, 0, 0.6374], ["O", "4i", 0.2774, 0, 0.0688], ["O", "4i", 0.305, 0, 0.4739], ["O", "4i", 0.3187, 0, 0.8887], ["O", "4i", 0.3468, 0, 0.3051], ["O", "4i", 0.3712, 0, 0.7133], ["O", "4i", 0.4008, 0, 0.1337], ["O", "4i", 0.418, 0, 0.5485], ["O", "4i", 0.4317, 0, 0.9551], ["O", "4i", 0.4651, 0, 0.3801], ["O", "4i", 0.4885, 0, 0.791]]}}, "values": {"formation_energy_eV_per_atom": -2.871, "energy_above_hull_meV_per_atom": 8, "cohesive_energy_eV_per_atom": 6.67, "band_gap_eV": 2.26, "gap_is_direct": false, "least_direct_gap_eV": 2.67, "density_g_per_cm3": 4.4, "volume_Å3_per_atom": 14.12, "magnetic_order": "none", "dimensions_of_bonding": 3, "is_polar": false, "nearest_neighbours_Å": {"Nb–O": 1.76, "Na–O": 2.55}, "neighbours": {"Na": "4 O at 2.55 Å [NaO₄ square, angles 83 to 97°]", "Nb1 and Nb7": "6 O at 1.84 to 2.21 Å [NbO₆ octahedron, uneven bonds, angles 79 to 98°]", "Nb2": "6 O (4 at 1.77 to 2.01 and 2 at 2.30 to 2.32 Å) [NbO₆ octahedron, uneven bonds, angles 74 to 102°]", "Nb3 and Nb4": "6 O at 1.82 to 2.27 Å [NbO₆ octahedron, uneven bonds, angles 74 to 106°]", "Nb5 and Nb6": "6 O (5 at 1.76 to 2.05 and 1 at 2.38 to 2.41 Å) [NbO₆ octahedron, uneven bonds, angles 74 to 106°]", "O1, O2, O8, O11, O12, O14 and O16": "2 Nb at 1.82 to 2.04 Å (163 to 180° apart)", "O3, O4, O5 and O7": "3 Nb (2 at 1.99 and 1 at 2.25 to 2.32 Å, the nearest two 147 to 148° apart)", "O6, O9, O13 and O17": "2 Nb (1 at 1.76 to 1.82 and 1 at 2.05 to 2.21 Å) (169 to 175° apart)", "O10": "4 Nb (2 at 2.01, 1 at 2.38 and 1 at 2.41 Å, the nearest two 144° apart)", "O15": "2 Nb at 1.96 and 2.05 Å (117° apart) and 2 Na at 2.55 Å"}, "shortest_distances_of_other_pairs_Å": {"Nb–Nb": 3.39, "Na–Nb": 3.67, "Na–Na": 3.82}, "lowest_mixture_of_other_formulas": [{"formula": "Nb2O5", "space_group": "C2/c", "share_of_atoms": 0.745, "formation_energy_eV_per_atom": -2.889, "structure_is_from": "the Materials Project"}, {"formula": "NaNb3O8", "space_group": "P2_1/c", "share_of_atoms": 0.255, "formation_energy_eV_per_atom": -2.847, "structure_is_by_analogy": true}], "energy_above_that_mixture_meV_per_atom": 8}, "notes_on_the_results": {"notes": ["Through its 4 O, Na shares edges with 2 Na, and corners with 8 Nb. Through its 6 O, each Nb shares edges with 0 to 4 Nb, and corners with 0 to 2 Na and 4 to 6 Nb (Nb–O–Nb 144 to 180°).", "Another structure of this formula, one from the Materials Project in space group C2, is level with the crystal, and has nearly the same volume.", "The relaxed crystal is itself among the listed phases, one from the Materials Project, and the Materials Project or the COD lists a sample in its space group.", "No moments survive from a start with parallel spins.", "The band gap is indirect, from the zone-boundary point k = (0.5, 0.5, 0) to the zone-boundary point k = (1, 0, 0). The least direct gap lies at a point near k = (1, 0.45, −0.49). Here k is in the reciprocal axes of the conventional cell."]}, "run_times": {"relaxation_and_ground_state": ["The learned potential PET-MAD, first guess at the structure, which DFT may not use (47 atoms): 28 s on 4 vCPUs (AMD EPYC).", "r²SCAN single point, 2 runs (47 atoms): 14 s (20 k-points, spin-polarised) and 27 s (80 k-points) on 16 vCPUs (AMD EPYC).", "r²SCAN relaxation (47 atoms, 20 k-points, 7 steps): 20 s on 16 vCPUs (AMD EPYC).", "r²SCAN single point with band energies, 3 runs (47 atoms, 20 k-points): from 17 s (bands at 15 k-points) to 44 s (bands at 75 k-points) on 16 vCPUs (AMD EPYC), summing to 91 s.", "Together these used 42 vCPU-minutes."]}}